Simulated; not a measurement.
{"formula": "Eu2PI", "space_group": "R-3m", "property": "Raman spectrum", "method": {"name": "harmonic modes at Γ, from force constants by displacements in r²SCAN+rVV10", "program": "The DFT code, with our own scripts for the modes and their symmetries", "known_error": "In our tests on 8 metals, half of 23 measured Raman lines were met within 2.1%, but three were 13 to 15% off."}, "notes": ["The lines' areas aren't calculated.", "Scattering by magnons is left out.", "The k-points can move a metal's low modes far: in our tests a denser mesh raised one by half in one metal, and made a large imaginary one real in another.", "The values leave out spin–orbit coupling.", "The remaining notes are on the crystal's structure and ground state.", "r²SCAN can make the volume of a compound of divalent Eu 5% too small."], "caution": "Some of these results are doubtful; see the notes after them.", "values": {"lines_allowed_by_symmetry": 2, "strongest_line_cm-1": null, "strongest_line_percent_of_area": null, "strongest_line_efficiency_1e-9_per_cm_per_sr": null, "total_efficiency_1e-9_per_cm_per_sr": null, "lines": [{"frequency_cm-1": 87, "symmetry": "Eg", "kinetic_energy_and_motion": "Eu 100%"}, {"frequency_cm-1": 120, "symmetry": "A1g", "kinetic_energy_and_motion": "Eu 100%"}], "optical_modes_by_where_symmetry_allows_them": {"Raman": "A1g + Eg", "infrared": "2A2u + 2Eu"}}, "structure": {"cell": {"a": 4.354, "c": 22.654}, "sites": [["Eu", "6c", 0, 0, 0.2666], ["P", "3a", 0, 0, 0], ["I", "3b", 0, 0, 0.5]], "relaxed_in": "r²SCAN+rVV10", "starting_structure": "a measured one from the Crystallography Open Database"}, "ground_state": {"method": "r²SCAN+rVV10", "program": "dft", "energy_above_hull_meV_per_atom": 0, "magnetic_order": "ferromagnetic", "kind_of_order_is_decided_in_this_method": false}, "notes_on_the_results": {"notes": ["In r²SCAN+rVV10 the crystal has no gap, so any laser would be in resonance.", "A separate calculation of its harmonic spectrum, by frozen waves, found no imaginary mode at its own wavevectors.", "The remaining notes are on the crystal's structure and ground state.", "Its volume ends 6% smaller than in the measured structure from which it began, which is beyond the usual error.", "The magnetic order is undecided, since the lowest states are too close to rank with confidence.", "r²SCAN puts europium's filled 4f states too high, which often closes a gap, and then makes its magnetic order unreliable. In that functional the crystal's electrons nearly fill whole bands, so the real one may well be a semiconductor.", "Spin–orbit coupling takes the ground state's density of states at the Fermi level from 0.41 to 0.97 per eV per atom. So large a change may come from a sharp peak, and is then unreliable.", "r²SCAN+rVV10 can choose the wrong magnetic order in a metal."]}, "run_times": {"this_property": ["r²SCAN+rVV10 finite-difference Γ-point phonons with their ground state (4 atoms, 1,728 k-points, spin-polarised): 5.8 min on 16 vCPUs (Intel Xeon)."]}}